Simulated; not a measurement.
{"formula": "Sr2CuAu3Sn4", "space_group": "P-4m2", "property": "plasma frequency and Fermi velocity", "method": {"name": "r²SCAN", "program": "The DFT code and BoltzTraP2 26.3.1", "known_error": "In our tests on 28 metals, its plasma frequencies missed the measured ones by 13% in the median and were mostly too high, most of all in the magnets Fe and FeSn, at 1.7 and 2.6 times the measured."}, "notes": ["BoltzTraP2 interpolated the bands from 544 irreducible k-points. The sums over the Fermi surface are at 300 K, without spin–orbit coupling. The plasma frequency is Drude's, unscreened. All electrons are taken to have one mean free path λ, which isn't calculated. Correlations that make electrons heavier are left out.", "The remaining notes are on the crystal's structure and ground state.", "r²SCAN puts grey tin, the reference for Sn, about 0.1 eV per atom too far below white tin, the metal (against the real difference in Mehl et al., arXiv:2010.07168). So a metal's formation energy can be about 0.1 eV too high for each Sn atom, as our fit to measured intermetallics also finds, with a wide scatter. That changes its energy above the hull only where elemental Sn is a competing phase."], "values": {"plasma_frequency_eV": 5.2, "rms_fermi_velocity_1e5_m_per_s": 8.43, "resistivity_times_mean_free_path_1e-16_ohm_m2": 15.7, "lowest_plasma_frequency_eV": 4.57, "highest_plasma_frequency_eV": 5.49, "resistivity_times_mean_free_path_along_best_axis_1e-16_ohm_m2": 13.8, "resistivity_times_mean_free_path_along_worst_axis_1e-16_ohm_m2": 22.0}, "structure": {"cell": {"a": 4.635, "c": 11.397}, "sites": [["Sr", "2g", 0, 0.5, 0.2379], ["Cu", "1a", 0, 0, 0], ["Au", "1b", 0.5, 0.5, 0], ["Au", "2g", 0, 0.5, 0.642], ["Sn", "1c", 0.5, 0.5, 0.5], ["Sn", "1d", 0, 0, 0.5], ["Sn", "2g", 0, 0.5, 0.8779]], "relaxed_in": "r²SCAN", "starting_structure": "a calculated one from the Alexandria database"}, "ground_state": {"method": "r²SCAN", "program": "dft", "energy_above_hull_meV_per_atom": 12, "magnetic_order": "none"}, "notes_on_the_results": {"notes": ["The plasma frequency is 5.49 eV in the ab plane and 4.57 along c, with a root mean square of 5.20. On their own k-mesh, these sums have 0.36 states per eV and atom at the Fermi level.", "The resistivity times λ is 13.8 × 10⁻¹⁶ Ω m² in the ab plane and 22.0 along c, with a harmonic mean of 15.7."]}, "run_times": {"this_property": ["r²SCAN single point with band energies (10 atoms, 196 k-points, bands at 40 k-points): 28 s on 4 vCPUs (AMD EPYC).", "r²SCAN single point with band energies, 6 runs (10 atoms, 196 k-points): from 15 s (bands at 92 k-points) to 52 s (bands at 320 k-points) on 16 vCPUs (AMD EPYC), summing to 3.4 min.", "BoltzTraP2, band interpolation and Boltzmann transport, 4 runs (10 atoms): from 6 s (5 bands, 40 irreducible k-points) to 12 s (6 bands, 225 irreducible k-points) on 4 vCPUs (AMD EPYC), summing to 36 s.", "Together these used 58 vCPU-minutes."]}}